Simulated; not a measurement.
{"formula": "PdGe2Te4", "space_group": "R-3m", "property": "optical response and colour of a metal", "method": {"name": "r²SCAN+rVV10", "program": "dft", "known_error": "In our tests on 21 metals, its reflectance near 633 nm missed the measured one by 4 percentage points in the median, but by 19 to 28 in copper, TiN and AuAl₂, and in an earlier test by 38 in VN."}, "notes": ["The spectrum is that of independent particles, without local fields or spin–orbit coupling. The free electrons' damping isn't calculated, but taken as 0.1 eV. The transitions between bands are smeared by 0.1 eV, and their lifetimes, which would smooth peaks and dips, are left out.", "A reflectance is a flat surface's at normal incidence, and the colour is that of its mirror reflection in daylight. They and ε are means over polarisations. The film is free-standing and has that mean ε, and the sunlight is AM1.5G. The sphere is far smaller than the wavelength, and a value for a range is a mean over photon energy. The dip is the lowest clear local minimum from 390 to 750 nm, and its place is only rough.", "Local fields would change ε most for light polarised perpendicular to its layers.", "The lowest plasmon is taken as the first energy at which ε₁ rises through zero with an ε₂ under 2, or under 5 if that zero is sharp. The strongest peak of energy loss can lie far higher. Over 8 eV ε₁ often grazes zero, so the plasmon can be many eV wide, and another zero could have counted. Its energy hasn't been tested against measurement."], "values": {"unscreened_plasma_energy_of_free_electrons_eV": 2.31, "least_unscreened_plasma_energy_over_polarisations_eV": 1.82, "polarisation_of_plasmon_and_onset": "across c", "lowest_plasmon_eV": 17.31, "interband_onset_eV": null, "reflectance_percent": {"450 nm": 54, "550 nm": 50, "633 nm": 56, "650 nm": 57}, "permittivity_at_633_nm": {"ε1": -2.3, "ε2": 18}, "dip_in_reflectance": {"wavelength_nm": 520, "reflectance_percent": 50}, "interband_ε2": {"0.5 eV": 56, "0.75 eV": 25, "1 eV": 34, "1.25 eV": 59, "1.5 eV": 36, "2 eV": 18, "3 eV": 15, "5 eV": 6.2}, "plasmonic_quality_−ε1/ε2_at_633_nm": 0.13, "colour_CIELAB": {"L*": 77, "a*": 5, "b*": -2, "C*": 5}, "sunlight_absorbed_by_an_opaque_piece_percent": 42, "daylight_through_a_10_nm_film_percent": 25, "width_of_hyperbolic_range_eV": 0.0, "absorption_of_a_small_sphere_in_water_um2_per_um3": {"400 to 700 nm": 14, "700 to 1350 nm": 3.5}, "mean_interband_ε2_from_800_to_2500_nm": 42}, "structure": {"cell": {"a": 4.035, "c": 39.553}, "sites": [["Pd", "3a", 0, 0, 0], ["Ge", "6c", 0, 0, 0.2456], ["Te", "6c", 0, 0, 0.125], ["Te", "6c", 0, 0, 0.3686]], "relaxed_in": "r²SCAN+rVV10", "starting_structure": "a guess, made by putting other elements into another crystal's structure, and relaxing or resizing it with learned potentials"}, "ground_state": {"method": "r²SCAN+rVV10", "program": "dft", "energy_above_hull_meV_per_atom": 10, "magnetic_order": "none"}, "notes_on_the_results": {"notes": ["The free electrons' plasma energy is 2.31 eV (2.5 across c and 1.8 along c). The plasmon is given for light polarised across c, where the crystal conducts best. That polarisation's ε₁ first rises through zero at 0.30 eV, but with an ε₂ of 70 that is too damped to count as a plasmon. The lowest zero that is sharp, or has little loss, is the plasmon at 17.31 eV.", "Up to 8 eV, the mean ε₂ of the transitions between bands has local peaks of 59 at 0.5 eV and 59 at 1.3 eV. For light polarised across c, the ε₂ of the transitions between bands is already over 1 at 0.3 eV, the lowest energy that is looked at, so no onset is given. A clear window, in which it stays under 1 just above the plasmon, is looked for only where the plasmon lies under 5 eV.", "At 633 nm, by axis, ε is −6.7 + 19i across c and 6.5 + 18i along c. Depending on the polarisation, it reflects 61% across c and 48% along c, a contrast of 13 points.", "The absorption of a small sphere of it in water has no strong, clear peak between 0.5 and 5 eV, but rises to 84 μm² per μm³ by 5 eV. The sphere's plasmon needs ε₁ near −3.5 and a small ε₂.", "From 1.59 eV to 2.34 eV, ε₁ is negative for one polarisation and positive for another, and that is the widest of several such stretches. But to count as hyperbolic it has to be larger in size than ε₂ in both, and no such range is 0.05 eV wide. Within that stretch it comes nearest at 1.96 eV, where ε is −6.7 + 19i across c and 6.5 + 18i along c."]}, "run_times": {"this_property": ["r²SCAN+rVV10 single point with independent-particle optics (7 atoms, 432 k-points, 113 bands, k·p interpolation between the k-points): 86 s on 4 vCPUs (AMD EPYC)."]}}